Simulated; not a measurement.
{"material": "amorphous Al₂Si₂O₇ on monolayer WS₂", "family": "amorphous insulators on monolayer channels", "design": {"channel": "WS2", "host": "Al", "guest": "Si", "share": 0.5, "nitrogen": 0}, "what": "one periodic stack of amorphous Al₂Si₂O₇ and monolayer WS₂, with two interfaces", "formula": "Al24W12H8O88S24Si24", "method": "A stack is periodic, with one perfect trigonal prismatic sheet of 12 formula units between the two faces of a film of the insulator. The film was melted and quenched alone by the learned potential PET-MAD, with every mass set to 25 u, and four hydrogens on each face, which extra anions balance (two H₂O in an oxide). Restraints kept it within 21 Å, the anions apart, and each hydrogen on an anion near its face. That potential, with D3's dispersion, laid the sheet on the film and set the stack's height. Then r²SCAN+rVV10 relaxed its atoms for up to about eight steps at Γ, and r²SCAN at one other k-point lined up the sheet and the film's middle by the potentials at their atoms. The insulator's edges are medians over 6 cells of the glass alone, which PET-MAD quenched and r²SCAN relaxed. They are from PBE0 with 1/ε∞ of exact exchange, in one snapshot of PET-MAD's zero-point and 300 K vibrations. The sheet is cut from the 2H crystal, as r²SCAN+rVV10 relaxes that. Its edges are the free sheet's in HSE06, each moved as spin–orbit coupling moves r²SCAN's. The code is our DFT code, but for the crystal, the spin–orbit shifts and the glass's ε∞, which are VASP's.", "check_against_measurements": {"summary": "This method failed its check, against 20 barriers for holes by photoemission on MoS₂ and WS₂ of one or more layers. A change of insulator was 1.31 eV off (root mean square), where 0.5 was allowed and predicting no change gives 1.28. The values were 1.0 eV off, and the worst, one each of TiO₂ and ZnO, 2.5 eV. Three changes of channel on silica were 0.95 eV off, against 0.57. Six conduction edges by internal photoemission were from 0.4 eV too low to 1.4 eV too high. These figures are from before hydrogen was tethered to the anions in the melt. The channel's gap, which the barrier for electrons subtracts, is unchecked, as are the density, the permittivity and the bonds.", "properties": {}}, "caveats": ["The barriers rest on the dipoles of the film's faces, which the potential and the assumed amount of hydrogen set, and the standard errors leave that out. The potential feels no long-range field, and nothing keeps a film unpolarised. So a stack's barriers are for the film's middle, between faces whose own can differ by 2 eV. An insulator that is grown on a sheet may meet it quite differently, and its screening of the sheet's gap isn't included.", "A stack has a gap if r²SCAN gives it over 0.3 eV at its one k-point. The others are averaged in, and the mean is unsound if they are the majority.", "By our own rule, a cell is partly crystallised if its cations' strongest Bragg peak is over half a perfect crystal's. Glassy ones have 0.15 to 0.4 of it, and some lie between.", "The hybrid's gaps of these glasses can miss those of real films by about 2 eV either way. Silica's is 9.9 eV against a measured 8.9 (Afanas'ev and Stesmans, 2000).", "The quick quench leaves defects in some films, such as molecules of water, or silicon with under four anions."], "against_photoemission": "This very pair wasn't compared. In the check's Al₂O₃ on monolayer WS₂, the barrier for holes is 0.32 eV above one group's measured value. In the check's SiO₂ on monolayer WS₂, the barrier for holes is 0.97 eV above one group's measured value. In the check's SiO₂ on multilayer WS₂, the insulator's conduction edge over the channel's valence edge is 0.59 eV above one group's measured value, and the barrier for holes is 0.85 eV above one group's measured value. This design may miss by another amount.", "this_stack": {"electron_barrier_ev": 2.087, "hole_barrier_ev": 4.376, "r2scan_gap_at_one_k_point_ev": 2.469}, "mean_of_all_stacks": {"electron_barrier_ev": 2.26, "hole_barrier_ev": 4.204, "percent_with_a_gap": 100.0}, "partly_crystallised": false, "strongest_bragg_peak_of_the_cations": 0.189, "closest_pair_across_without_hydrogen": {"atoms": "S–O", "angstrom": 2.99}, "hydrogens_on_no_anion": 0, "oxygens_with_two_or_more_hydrogens": 1, "silicons_with_under_four_anions": 0, "quench_ps": 14.1, "structure_from_learned_potential": {"lattice_angstrom": [[10.97, 0.0, 0.0], [-5.485, 9.5, 0.0], [0.0, 0.0, 26.945]], "sites_fractional": [["W", 0.1735, 0.692, 0.0585], ["S", 0.8395, 0.3571, 0.0015], ["S", 0.8405, 0.3582, 0.1174], ["W", 0.3401, 0.0245, 0.0592], ["S", 0.0051, 0.6915, 0.0015], ["S", 0.007, 0.6903, 0.1171], ["W", 0.1739, 0.1906, 0.0599], ["S", 0.8394, 0.8579, 0.0029], ["S", 0.8404, 0.858, 0.1181], ["W", 0.3402, 0.5242, 0.0591], ["S", 0.0069, 0.1906, 0.0025], ["S", 0.0078, 0.1923, 0.1175], ["W", 0.507, 0.8581, 0.0595], ["S", 0.1727, 0.5236, 0.001], ["S", 0.1739, 0.527, 0.116], ["W", 0.5059, 0.357, 0.0596], ["S", 0.1721, 0.0238, 0.0015], ["S", 0.1733, 0.0236, 0.1174], ["W", 0.6726, 0.6904, 0.0601], ["S", 0.3393, 0.3567, 0.0014], ["S", 0.3392, 0.3582, 0.1175], ["W", 0.8397, 0.0247, 0.0604], ["S", 0.5073, 0.691, 0.0016], ["S", 0.5052, 0.6905, 0.1176], ["W", 0.6728, 0.1908, 0.0597], ["S", 0.3409, 0.8584, 0.0009], ["S", 0.339, 0.8572, 0.117], ["W", 0.8394, 0.5235, 0.0594], ["S", 0.5069, 0.1913, 0.0013], ["S", 0.5058, 0.1908, 0.1177], ["W", 0.0067, 0.8576, 0.0599], ["S", 0.673, 0.5243, 0.0017], ["S", 0.6732, 0.5235, 0.1177], ["W", 0.0061, 0.3578, 0.0595], ["S", 0.6746, 0.0249, 0.0018], ["S", 0.6731, 0.0248, 0.118], ["O", 0.7329, 0.5701, 0.6483], ["Al", 0.3603, 0.2337, 0.4065], ["Si", 0.0372, 0.8094, 0.5822], ["Si", 0.133, 0.3208, 0.4426], ["Si", 0.27, 0.0802, 0.5596], ["O", 0.9019, 0.949, 0.4021], ["Si", 0.6484, 0.3253, 0.4547], ["O", 0.2177, 0.2516, 0.4195], ["O", 0.5047, 0.0503, 0.6378], ["O", 0.2613, 0.0347, 0.3993], ["O", 0.9742, 0.6788, 0.5447], ["Si", 0.4785, 0.4827, 0.7848], ["O", 0.9394, 0.0031, 0.6529], ["O", 0.2347, 0.4552, 0.475], ["O", 0.0433, 0.8594, 0.457], ["O", 0.9485, 0.4291, 0.5502], ["O", 0.3534, 0.1079, 0.2913], ["O", 0.5603, 0.0992, 0.7615], ["O", 0.0074, 0.751, 0.6376], ["O", 0.8643, 0.2552, 0.7982], ["Si", 0.4231, 0.0393, 0.7955], ["Al", 0.392, 0.5435, 0.506], ["Al", 0.7809, 0.9754, 0.6763], ["Al", 0.8979, 0.1219, 0.8265], ["O", 0.7003, 0.2859, 0.6009], ["Al", 0.1169, 0.1672, 0.862], ["Si", 0.8826, 0.1232, 0.5172], ["O", 0.2928, 0.8731, 0.4667], ["O", 0.005, 0.0179, 0.8224], ["O", 0.9278, 0.4884, 0.6638], ["Si", 0.5033, 0.2345, 0.314], ["O", 0.8288, 0.5184, 0.8162], ["Si", 0.0088, 0.0478, 0.5992], ["Al", 0.252, 0.4767, 0.2588], ["O", 0.4433, 0.721, 0.4743], ["O", 0.3138, 0.6406, 0.2852], ["O", 0.1454, 0.6756, 0.7105], ["O", 0.8064, 0.7653, 0.7985], ["O", 0.0791, 0.3632, 0.2978], ["O", 0.4337, 0.1755, 0.5719], ["O", 0.181, 0.1332, 0.5931], ["Al", 0.7812, 0.6051, 0.7699], ["O", 0.0997, 0.4184, 0.7264], ["O", 0.1046, 0.5806, 0.3478], ["Si", 0.02, 0.4057, 0.3473], ["O", 0.0646, 0.8919, 0.3164], ["O", 0.9007, 0.661, 0.7249], ["O", 0.9822, 0.5386, 0.8991], ["O", 0.0377, 0.7826, 0.8335], ["O", 0.6291, 0.8928, 0.4053], ["Si", 0.3901, 0.2093, 0.8385], ["Si", 0.5004, 0.7377, 0.4167], ["O", 0.2069, 0.9134, 0.5747], ["O", 0.9266, 0.6976, 0.375], ["O", 0.1212, 0.5728, 0.8052], ["Al", 0.3587, 0.8019, 0.5083], ["O", 0.9482, 0.1292, 0.8924], ["Si", 0.0778, 0.5236, 0.6858], ["Si", 0.6356, 0.5799, 0.4497], ["Al", 0.5692, 0.4726, 0.6753], ["O", 0.727, 0.2542, 0.4291], ["Al", 0.9004, 0.8976, 0.4652], ["O", 0.0602, 0.3607, 0.3971], ["O", 0.5642, 0.1455, 0.3426], ["O", 0.608, 0.5017, 0.7452], ["O", 0.3725, 0.4235, 0.2523], ["O", 0.7677, 0.8501, 0.3276], ["Al", 0.0107, 0.6138, 0.8419], ["O", 0.131, 0.4072, 0.2104], ["O", 0.9461, 0.1368, 0.2341], ["O", 0.6308, 0.8953, 0.6352], ["O", 0.7096, 0.4888, 0.4298], ["O", 0.3334, 0.4091, 0.7549], ["Si", 0.5026, 0.917, 0.6116], ["O", 0.7343, 0.9843, 0.8022], ["O", 0.3747, 0.6733, 0.7297], ["O", 0.7912, 0.7128, 0.4643], ["O", 0.3277, 0.1177, 0.7865], ["O", 0.5335, 0.6412, 0.8044], ["O", 0.9541, 0.1408, 0.5714], ["O", 0.0004, 0.2144, 0.4764], ["O", 0.7654, 0.1683, 0.5266], ["O", 0.4762, 0.9053, 0.5533], ["O", 0.9251, 0.5956, 0.2773], ["Al", 0.7247, 0.2022, 0.3691], ["O", 0.2021, 0.6563, 0.542], ["O", 0.8809, 0.8461, 0.8929], ["O", 0.4507, 0.3125, 0.3528], ["O", 0.4599, 0.5523, 0.6707], ["O", 0.242, 0.076, 0.4996], ["O", 0.561, 0.6302, 0.4085], ["O", 0.3865, 0.5713, 0.5671], ["O", 0.2728, 0.1873, 0.8794], ["Si", 0.275, 0.6917, 0.3343], ["O", 0.3354, 0.8705, 0.7934], ["O", 0.7033, 0.3676, 0.5112], ["Si", 0.7694, 0.9541, 0.3705], ["O", 0.3823, 0.7642, 0.6359], ["O", 0.1985, 0.1549, 0.2192], ["Al", 0.5081, 0.7378, 0.6792], ["Al", 0.0337, 0.7029, 0.3222], ["Si", 0.9417, 0.8527, 0.8368], ["O", 0.8591, 0.3242, 0.2382], ["O", 0.5276, 0.5108, 0.4934], ["Al", 0.6677, 0.805, 0.7825], ["Al", 0.2451, 0.9822, 0.333], ["O", 0.0048, 0.58, 0.4642], ["Si", 0.5374, 0.2073, 0.6198], ["O", 0.5096, 0.298, 0.6601], ["O", 0.8158, 0.9638, 0.4988], ["Al", 0.9144, 0.6581, 0.4389], ["O", 0.8567, 0.3638, 0.3381], ["Al", 0.2797, 0.6141, 0.5968], ["O", 0.4755, 0.1247, 0.8513], ["Si", 0.7793, 0.3119, 0.5484], ["O", 0.0898, 0.2784, 0.8236], ["O", 0.1848, 0.5044, 0.6472], ["O", 0.7989, 0.1192, 0.7061], ["Si", 0.2162, 0.961, 0.4563], ["Si", 0.0329, 0.5804, 0.5227], ["Al", 0.8065, 0.4177, 0.2769], ["Si", 0.9888, 0.2988, 0.24], ["O", 0.4825, 0.2494, 0.4501], ["Al", 0.0488, 0.3885, 0.7896], ["Al", 0.7245, 0.1214, 0.7603], ["Al", 0.2953, 0.4923, 0.7066], ["Al", 0.2551, 0.7139, 0.7613], ["O", 0.6251, 0.3483, 0.278], ["Al", 0.9127, 0.8439, 0.3509], ["O", 0.4821, 0.3792, 0.8279], ["O", 0.8096, 0.1089, 0.3565], ["Si", 0.8878, 0.617, 0.6678], ["O", 0.2403, 0.8183, 0.3272], ["O", 0.3726, 0.706, 0.3801], ["O", 0.963, 0.901, 0.5677], ["O", 0.668, 0.8209, 0.7172], ["H", 0.2675, 0.2539, 0.2258], ["H", 0.4498, 0.4457, 0.2742], ["H", 0.2348, 0.109, 0.2406], ["H", 0.0297, 0.1259, 0.2294], ["H", 0.8653, 0.7715, 0.9154], ["H", 0.7667, 0.4235, 0.8272], ["H", 0.0531, 0.538, 0.9197], ["H", 0.9004, 0.0419, 0.9111]]}, "structure_after_r2scan": {"lattice_angstrom": [[10.97, 0.0, 0.0], [-5.485, 9.5, 0.0], [0.0, 0.0, 26.945]], "sites_fractional": [["W", 0.1388, 0.7383, 0.0572], ["S", 0.804, 0.403, 0.9995], ["S", 0.8039, 0.4042, 0.1162], ["W", 0.3045, 0.0706, 0.0569], ["S", 0.9708, 0.7361, 0.999], ["S", 0.9715, 0.7378, 0.1153], ["W", 0.1381, 0.2373, 0.0575], ["S", 0.8038, 0.905, 0.9992], ["S", 0.8052, 0.9039, 0.1156], ["W", 0.3055, 0.5703, 0.0579], ["S", 0.9715, 0.2394, 1.0], ["S", 0.9712, 0.2377, 0.1157], ["W", 0.4714, 0.9039, 0.0575], ["S", 0.1393, 0.5705, 0.0002], ["S", 0.1389, 0.5727, 0.1158], ["W", 0.4716, 0.4036, 0.0571], ["S", 0.1375, 0.071, 0.9985], ["S", 0.1366, 0.0689, 0.1148], ["W", 0.638, 0.7372, 0.0574], ["S", 0.3046, 0.4038, 0.9991], ["S", 0.3058, 0.403, 0.1156], ["W", 0.8045, 0.0711, 0.0577], ["S", 0.4712, 0.737, 0.9993], ["S", 0.4719, 0.7373, 0.116], ["W", 0.6378, 0.2371, 0.0577], ["S", 0.3056, 0.9043, 0.9988], ["S", 0.3046, 0.9048, 0.1156], ["W", 0.8042, 0.57, 0.0574], ["S", 0.4722, 0.2373, 0.9989], ["S", 0.4704, 0.2367, 0.1156], ["W", 0.9708, 0.9038, 0.0567], ["S", 0.6383, 0.5707, 0.9989], ["S", 0.6378, 0.5703, 0.1156], ["W", 0.9711, 0.4049, 0.0581], ["S", 0.6381, 0.0708, 0.9993], ["S", 0.6379, 0.0704, 0.116], ["O", 0.739, 0.5558, 0.6489], ["Al", 0.3722, 0.2217, 0.4076], ["Si", 0.0433, 0.7951, 0.5827], ["Si", 0.1427, 0.31, 0.4421], ["Si", 0.2762, 0.0657, 0.5605], ["O", 0.9069, 0.9327, 0.4021], ["Si", 0.6589, 0.3123, 0.4548], ["O", 0.2313, 0.2427, 0.4209], ["O", 0.51, 0.0353, 0.6385], ["O", 0.268, 0.0232, 0.4003], ["O", 0.9815, 0.6656, 0.5447], ["Si", 0.4854, 0.4683, 0.7858], ["O", 0.9444, 0.9907, 0.6528], ["O", 0.2411, 0.4454, 0.4747], ["O", 0.0498, 0.8452, 0.4574], ["O", 0.9564, 0.4166, 0.5514], ["O", 0.3636, 0.0973, 0.2932], ["O", 0.5679, 0.0866, 0.7619], ["O", 0.0135, 0.7354, 0.6378], ["O", 0.8726, 0.24, 0.7985], ["Si", 0.43, 0.0264, 0.7956], ["Al", 0.3979, 0.5299, 0.5064], ["Al", 0.786, 0.961, 0.6771], ["Al", 0.9042, 0.1075, 0.8281], ["O", 0.7066, 0.2706, 0.6011], ["Al", 0.1212, 0.1526, 0.8652], ["Si", 0.8921, 0.1117, 0.5165], ["O", 0.2998, 0.8609, 0.4675], ["O", 0.011, 0.0054, 0.8237], ["O", 0.9329, 0.4732, 0.665], ["Si", 0.515, 0.2228, 0.3153], ["O", 0.8358, 0.5058, 0.8161], ["Si", 0.015, 0.0343, 0.5994], ["Al", 0.2722, 0.4805, 0.2578], ["O", 0.4518, 0.7086, 0.4756], ["O", 0.329, 0.6408, 0.2863], ["O", 0.1509, 0.6606, 0.7112], ["O", 0.8137, 0.7531, 0.799], ["O", 0.097, 0.3602, 0.2958], ["O", 0.4402, 0.1609, 0.5723], ["O", 0.1875, 0.1181, 0.5943], ["Al", 0.7872, 0.5922, 0.7707], ["O", 0.1061, 0.404, 0.7277], ["O", 0.1141, 0.5697, 0.348], ["Si", 0.0333, 0.395, 0.3455], ["O", 0.0703, 0.8792, 0.3172], ["O", 0.9064, 0.6473, 0.7256], ["O", 0.9822, 0.5271, 0.8982], ["O", 0.0482, 0.7724, 0.8317], ["O", 0.6355, 0.8802, 0.406], ["Si", 0.3957, 0.1945, 0.8389], ["Si", 0.5077, 0.7251, 0.4178], ["O", 0.2132, 0.8989, 0.5754], ["O", 0.9329, 0.6839, 0.3756], ["O", 0.1285, 0.5595, 0.8057], ["Al", 0.3652, 0.789, 0.5088], ["O", 0.952, 0.1146, 0.8943], ["Si", 0.0832, 0.5081, 0.687], ["Si", 0.6416, 0.5655, 0.4502], ["Al", 0.5756, 0.4581, 0.6762], ["O", 0.7421, 0.2462, 0.4289], ["Al", 0.9068, 0.883, 0.4651], ["O", 0.0727, 0.3478, 0.3951], ["O", 0.5754, 0.1335, 0.344], ["O", 0.6142, 0.488, 0.7456], ["O", 0.3935, 0.428, 0.2538], ["O", 0.7706, 0.8336, 0.3281], ["Al", 0.0184, 0.6032, 0.8415], ["O", 0.1532, 0.4178, 0.2089], ["O", 0.9762, 0.1416, 0.2299], ["O", 0.6362, 0.8804, 0.6359], ["O", 0.7163, 0.4752, 0.43], ["O", 0.3395, 0.3946, 0.7562], ["Si", 0.5082, 0.9019, 0.6123], ["O", 0.7403, 0.9703, 0.8033], ["O", 0.3802, 0.6586, 0.7303], ["O", 0.7971, 0.6981, 0.4651], ["O", 0.3351, 0.1052, 0.7863], ["O", 0.541, 0.6271, 0.8052], ["O", 0.9651, 0.1297, 0.5705], ["O", 0.0087, 0.2032, 0.4753], ["O", 0.7749, 0.1565, 0.5266], ["O", 0.4827, 0.8912, 0.554], ["O", 0.9339, 0.585, 0.2782], ["Al", 0.7382, 0.1925, 0.3688], ["O", 0.2091, 0.643, 0.5424], ["O", 0.8898, 0.8268, 0.8935], ["O", 0.465, 0.3023, 0.3545], ["O", 0.4658, 0.5376, 0.6718], ["O", 0.2472, 0.0625, 0.5005], ["O", 0.5678, 0.6174, 0.4091], ["O", 0.3909, 0.5547, 0.5676], ["O", 0.2785, 0.1716, 0.8796], ["Si", 0.2846, 0.6839, 0.3359], ["O", 0.3428, 0.8575, 0.7934], ["O", 0.7135, 0.3562, 0.5114], ["Si", 0.7749, 0.9395, 0.3707], ["O", 0.388, 0.7488, 0.6363], ["O", 0.231, 0.1627, 0.2187], ["Al", 0.5136, 0.7224, 0.6804], ["Al", 0.0423, 0.6913, 0.3231], ["Si", 0.9501, 0.8399, 0.8373], ["O", 0.8774, 0.3201, 0.2363], ["O", 0.5317, 0.4947, 0.4933], ["Al", 0.6746, 0.7916, 0.7836], ["Al", 0.2504, 0.972, 0.3339], ["O", 0.0115, 0.5657, 0.4646], ["Si", 0.5439, 0.1926, 0.6203], ["O", 0.5167, 0.2836, 0.6606], ["O", 0.8248, 0.9518, 0.4987], ["Al", 0.9206, 0.6436, 0.4394], ["O", 0.8694, 0.3506, 0.3366], ["Al", 0.285, 0.5983, 0.5975], ["O", 0.4811, 0.1099, 0.8514], ["Si", 0.7874, 0.299, 0.5489], ["O", 0.0966, 0.2652, 0.8263], ["O", 0.1898, 0.4897, 0.648], ["O", 0.8028, 0.1044, 0.7064], ["Si", 0.2224, 0.9483, 0.4569], ["Si", 0.0401, 0.5668, 0.5231], ["Al", 0.8185, 0.4066, 0.2755], ["Si", 0.0112, 0.3011, 0.2365], ["O", 0.4925, 0.232, 0.4511], ["Al", 0.0566, 0.3744, 0.7914], ["Al", 0.7317, 0.1077, 0.7612], ["Al", 0.3014, 0.477, 0.708], ["Al", 0.2611, 0.7, 0.762], ["O", 0.6368, 0.3342, 0.2788], ["Al", 0.9163, 0.8276, 0.3504], ["O", 0.4895, 0.3647, 0.8287], ["O", 0.8189, 0.0951, 0.3567], ["Si", 0.8937, 0.6024, 0.6687], ["O", 0.2477, 0.8092, 0.3304], ["O", 0.3768, 0.6917, 0.3827], ["O", 0.9695, 0.887, 0.5684], ["O", 0.6739, 0.8066, 0.718], ["H", 0.2991, 0.2609, 0.2268], ["H", 0.471, 0.4512, 0.2757], ["H", 0.2637, 0.1135, 0.24], ["H", 0.0618, 0.1336, 0.2259], ["H", 0.8989, 0.7661, 0.9174], ["H", 0.7698, 0.4253, 0.8353], ["H", 0.0498, 0.5358, 0.9226], ["H", 0.9008, 0.0328, 0.9155]]}, "definitions": "The barrier for holes is the channel's valence edge less the insulator's, and that for electrons is the insulator's conduction edge less the channel's. By our own rule, the glass's valence edge passes over one filled level for every 20 anions, which in oxides usually puts it 0.2 to 0.7 eV under the highest, and with nitrogen can put it further. Its conduction edge passes over up to as many empty levels that are spread over fewer than ten atoms.", "run_times": ["r²SCAN and HSE06 on the channel in our DFT code, 2 runs (3 to 12 atoms): 22 to 28 s each on 16 vCPUs (AMD EPYC, Intel Xeon).", "melt, quench and vibrations of the glass with PET-MAD, 6 runs (121 atoms): 1,973 to 2,787 s each on 4 vCPUs (AMD EPYC).", "r²SCAN relaxation of the glass in our DFT code, 6 runs (121 atoms): 88 to 274 s each on 16 vCPUs (AMD EPYC).", "levels of the glass in our DFT code, once with HSE06 and twice with dielectric-dependent PBE0, 6 runs (121 atoms): 221 to 248 s each on 16 vCPUs (AMD EPYC).", "melt and quench of the film with PET-MAD, 16 runs (144 atoms): 880 to 1,830 s each on 4 vCPUs (AMD EPYC, Intel Xeon).", "relaxation of the sheet on the film with PET-MAD and D3, 16 runs (180 atoms): 445 to 787 s each on 4 vCPUs (AMD EPYC).", "r²SCAN+rVV10 relaxation of the stack in our DFT code, 16 runs (180 atoms): 59 to 213 s each on 16 vCPUs (AMD EPYC, Intel Xeon)."]}